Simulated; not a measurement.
{"formula": "Y4Fe3B6", "space_group": "C2/m", "property": "phonon spectrum", "method": {"name": "harmonic phonons by finite displacements in r²SCAN", "program": "The DFT code for the forces and phonopy 4.13 for the interpolation, with our own scripts for the force constants and sums", "known_error": "In our tests on crystals that r²SCAN makes magnetic metals, the highest optical frequency at Γ, without any longitudinal shift, was typically 4% from the measured one and at worst 19% (12 crystals), but it gave a stable ferromagnet (hcp Co) a large imaginary mode in two programs."}, "notes": ["The force constants are from frozen waves at 6 distinct wavevectors, on a superlattice that is at least 10 Å across. The softest waves were calculated again with more k-points.", "The electrons are smeared by 0.15 eV, which weakens any anomaly that comes from the Fermi surface.", "The sums over the modes are given whether or not the crystal survives to each temperature, and leave out anharmonicity, thermal expansion, the electrons' part and the spins' part.", "The k-points can move a metal's low modes far: in our tests a denser mesh raised one by half in one metal, and made a large imaginary one real in another.", "An instability that the Fermi surface causes between the calculated wavevectors could be missed, as could a weak one to a uniform strain.", "The Debye temperature is that of a Debye spectrum with the same mean frequency, and can lie far from the usual one, which rests on the sound waves.", "The dispersion's lines are in the reciprocal axes of the conventional cell, and run from Γ up to the wave that doubles the primitive cell. A point with * is interpolated, which is least sure for the lowest branches, and can make a real mode imaginary.", "Wavevectors q are in the reciprocal axes of the conventional cell.", "The remaining notes are on the crystal's structure and ground state.", "r²SCAN puts the magnetic metals Cr, Fe and Co too low in energy beside many of their compounds, so one that has been made can seem unstable, most of all where that element is among its competing phases.", "r²SCAN can give a metal moments that are too large, or that the real one lacks, and can choose the wrong order."], "caution": "Some of these results are doubtful; see the notes after them.", "structure": {"cell": {"a": 9.312, "b": 5.346, "c": 7.526, "beta": 105.2}, "sites": [["Y", "4i", 0.2244, 0, 0.769], ["Y", "4i", 0.4444, 0, 0.2318], ["Fe", "2a", 0, 0, 0], ["Fe", "4i", 0.1279, 0, 0.3315], ["B", "4h", 0, 0.1679, 0.5], ["B", "8j", 0.1669, 0.334, 0.5013]], "relaxed_in": "r²SCAN", "starting_structure": "a calculated one from the Materials Project"}, "values": {"has_imaginary_modes": null, "highest_frequency_cm-1": 841, "optical_frequencies_at_gamma_cm-1": [80, 89, 127, 137, 158, 174, 182, 183, 185, 191, 192, 194, 197, 197, 229, 237, 245, 249, 408, 433, 458, 501, 502, 538, 540, 540, 616, 622, 670, 688, 698, 700, 782, 790, 807, 841], "frequencies_at_zone_boundary_cm-1": {"q = (0, 0, 1/2)": [12, 37, 72, 82, 104, 128, 128, 162, 163, 171, 180, 183, 184, 189, 193, 194, 197, 234, 236, 237, 256, 408, 430, 455, 498, 503, 536, 540, 541, 617, 622, 671, 688, 698, 700, 784, 790, 807, 840], "q = (1, 0, 1/2)": [60, 81, 110, 112, 122, 124, 155, 159, 160, 169, 179, 184, 186, 196, 206, 211, 216, 231, 233, 248, 251, 471, 476, 483, 486, 488, 520, 544, 546, 554, 563, 570, 719, 735, 755, 784, 786, 799, 816], "q = (1, 0, 0)": [65, 79, 117, 121, 130, 136, 151, 153, 161, 170, 180, 181, 183, 191, 195, 208, 222, 229, 233, 237, 256, 472, 480, 480, 484, 488, 519, 545, 546, 553, 563, 571, 719, 735, 755, 785, 786, 799, 816], "q = (1/2, 1/2, 1/2)": [68, 95, 113, 121, 123, 126, 146, 160, 163, 167, 168, 183, 189, 190, 201, 202, 224, 227, 229, 251, 252, 465, 471, 478, 492, 499, 515, 527, 549, 556, 565, 569, 720, 725, 773, 773, 790, 805, 808], "q = (1/2, 1/2, 0)": [69, 96, 104, 112, 117, 130, 151, 153, 167, 175, 176, 184, 185, 190, 199, 206, 221, 226, 233, 238, 256, 467, 469, 478, 491, 499, 515, 528, 549, 556, 566, 570, 720, 726, 773, 774, 791, 806, 807]}, "dispersion_cm-1": {"(ζ, 0, 0)": {"ζ = 0": [0, 0, 0, 80, 89, 127, 137, 158, 174, 182, 183, 185, 191, 192, 194, 197, 197, 229, 237, 245, 249, 408, 433, 458, 501, 502, 538, 539, 540, 616, 622, 670, 688, 698, 700, 782, 790, 807, 841], "ζ = 1/2*": [48, 66, 86, 96, 119, 126, 145, 158, 167, 176, 182, 185, 187, 191, 195, 203, 208, 230, 235, 237, 254, 443, 450, 467, 498, 498, 521, 544, 547, 557, 579, 646, 701, 721, 747, 770, 793, 802, 830], "ζ = 1": [65, 79, 117, 121, 130, 136, 151, 153, 161, 170, 180, 181, 183, 191, 195, 208, 222, 229, 233, 237, 256, 472, 480, 480, 484, 488, 519, 545, 546, 553, 563, 571, 719, 735, 755, 785, 786, 799, 816]}, "(0, ζ, 0)": {"ζ = 0": [0, 0, 0, 80, 89, 127, 137, 158, 174, 182, 183, 185, 191, 192, 194, 197, 197, 229, 237, 245, 249, 408, 433, 458, 501, 502, 538, 539, 540, 616, 622, 670, 688, 698, 700, 782, 790, 807, 841], "ζ = 1/2*": [64, 96, 97, 110, 120, 152, 154, 155, 157, 167, 174, 183, 184, 197, 200, 206, 222, 224, 226, 244, 254, 440, 476, 484, 491, 505, 507, 526, 544, 557, 565, 638, 646, 760, 773, 775, 782, 798, 816], "ζ = 1": [65, 79, 117, 121, 130, 136, 151, 153, 161, 170, 180, 181, 183, 191, 195, 208, 222, 229, 233, 237, 256, 472, 480, 480, 484, 488, 519, 545, 546, 553, 563, 571, 719, 735, 755, 785, 786, 799, 816]}, "(0, 0, ζ)": {"ζ = 0": [0, 0, 0, 80, 89, 127, 137, 158, 174, 182, 183, 185, 191, 192, 194, 197, 197, 229, 237, 245, 249, 408, 433, 458, 501, 502, 538, 539, 540, 616, 622, 670, 688, 698, 700, 782, 790, 807, 841], "ζ = 1/4*": [7, 25, 63, 80, 86, 128, 133, 160, 170, 181, 181, 184, 187, 191, 194, 194, 197, 231, 237, 241, 254, 408, 432, 457, 500, 502, 537, 540, 540, 617, 622, 671, 688, 698, 700, 783, 790, 807, 840], "ζ = 1/2": [12, 37, 72, 82, 104, 128, 128, 162, 163, 171, 180, 183, 184, 189, 193, 194, 197, 234, 236, 237, 256, 408, 430, 455, 498, 503, 536, 540, 541, 617, 622, 671, 688, 698, 700, 784, 790, 807, 840]}}, "density_of_states": {"bin_width_cm-1": 50, "percent_of_modes": [1, 7, 10, 21, 13, 3, 0, 0, 2, 9, 10, 5, 2, 2, 3, 9, 4]}, "mean_frequency_cm-1": 375, "mean_frequency_by_element_cm-1": {"Y": 162, "Fe": 194, "B": 609}, "debye_temperature_of_the_mean_frequency_K": 720, "widest_gap_cm-1": 151, "branch_groups": [{"branches": 21, "range_cm-1": [0, 257], "kinetic_energy_percent": {"Y": 56, "Fe": 42}}, {"branches": 18, "range_cm-1": [408, 841], "kinetic_energy_percent": {"B": 98}}], "zero_point_energy_meV_per_atom": 69.8, "vibrational_free_energy_meV_per_atom": {"50 K": 70, "100 K": 68, "200 K": 58, "298 K": 41, "600 K": -47, "1000 K": -219}, "vibrational_entropy_J_per_K_mol_atoms": {"50 K": 1.4, "100 K": 5.5, "200 K": 13.6, "298 K": 20.2, "600 K": 34.9, "1000 K": 46.9}, "isochoric_heat_capacity_J_per_K_mol_atoms": {"50 K": 3.3, "100 K": 8.6, "200 K": 14.8, "298 K": 18.5, "600 K": 22.8, "1000 K": 24.1}, "isochoric_specific_heat_at_298_K_J_per_g_K": 0.409, "mean_on_site_force_constant_N_per_m": {"Y": 153, "Fe": 147, "B": 249}, "rms_displacement_along_one_axis_at_298_K_Å": null, "rms_displacement_along_one_axis_at_0_K_Å": null, "rms_displacement_by_axis_at_298_K_Å": null}, "ground_state": {"method": "r²SCAN", "program": "dft", "energy_above_hull_meV_per_atom": 75, "magnetic_order": "antiferromagnetic"}, "notes_on_the_results": {"notes": ["The zone's boundary is listed only where a wave doubles the cell. The softest mode there has 68% of its kinetic energy on Y, 20% on Fe and 12% on B, and moves the atoms mostly along b.", "A mode at Γ or on the zone's boundary is too soft, beside the calculation's noise, to be sure of its frequency or that it's real, so the displacements are unsettled and may be far off, and the sums at 50 to 200 K are less sure than the rest.", "The forces are those of its calculated antiferromagnetic order at 0 K.", "The remaining notes are on the crystal's structure and ground state.", "The crystal's relaxation began in space group R-3m with 13 atoms in the primitive cell, and didn't keep that symmetry.", "Against the structure on which the magnetic orders were first compared, the lowest one's relaxation strains the crystal by up to 8.2% and shifts atoms by up to 0.31 Å."]}, "run_times": {"this_property": ["r²SCAN single point, 109 runs (spin-polarised): from 2.1 min (26 atoms, 280 k-points) to 7.3 min (52 atoms, 140 k-points) on 16 vCPUs, summing to 7.3 h.", "r²SCAN single point, 12 runs (52 atoms, 240 k-points, spin-polarised): 5.9 to 10 min each on 32 vCPUs, summing to 98 min.", "phonopy, phonon spectrum and thermal properties from given force constants (13 atoms): 2 s on 4 vCPUs (AMD EPYC).", "phonopy, phonon density of states from given force constants (13 atoms): 1 s on 4 vCPUs (AMD EPYC).", "phonopy, phonon dispersion from given force constants (13 atoms): 2 s on 4 vCPUs (AMD EPYC).", "Together these used 169 vCPU-hours."]}}